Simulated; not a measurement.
{"film": "amorphous In–Ga oxide (In:Ga = 2:1)", "defect": "two H in an oxygen vacancy", "series": "Pairs of H in oxygen vacancies in amorphous In–Ga oxide (In:Ga = 2:1), from site to site", "method": "Plane-wave PAW DFT in our DFT code, at the one k-point (¼, ¼, ¼) and at the film's own fixed lattice. r²SCAN found the structures, with the middle of a smooth cutoff at 330 eV in the searches and then at 540 eV. HSE06, DD-PBE0 and HISS are single points at those structures, at 510 eV. DD-PBE0 has 1/ε∞ = 0.259 of exact exchange, by the film's calculated ε∞, and HISS is a double range-separated hybrid. An even number of electrons was relaxed without spin, and then tested for a lower magnetic state in r²SCAN, but in the hybrids only at saddles with a narrow gap. \"HSE06, relaxed\" is no single point, but has each structure converged again in HSE06. At each charge DFT relaxed starting structures about the site, and for a full shell that stayed there a learned potential proposed more. The lowest form at the site was taken, which needn't be the lowest in the cell. Where hops were searched, it then settled, step by step, into any lower minimum that it reaches with its electrons kept, either over less than 0.2 eV or, if that minimum is no hop away, by a way no higher than its lowest hop. Values are for the settled form unless they say otherwise. At charge 0 only forms with both H on metals were searched, and others may lie lower. At +2, which was searched less widely, the pair is H₂, or one H on metal with a hydroxyl near it. A formation energy has the Fermi level at the conduction edge, counts O from ½O₂ and H from ½H₂ at rest, and has Kumagai and Oba's correction for a charge's images. A level (q/q′) is the Fermi level at which those charges tie. Levels are counted from the same method's conduction edge in the perfect cell, with its atoms at rest, so a negative one is in the gap and a positive one in the band. That edge is at Γ, from a 2×2×2 mesh. Electrons that spread over more than a quarter of the atoms are the band's, and give no value. Atoms' shares and charges, lengths and harmonic wavenumbers are r²SCAN's. A free energy adds the ideal gas and three modes for each atom that comes or goes, and no other change in the film's vibrations or edges. To see whether the glass itself had relaxed, each full shell's form was undone, with any missing O put back in the best of up to 25 holes. A form one hop away wasn't, and may include such a gain. It's the end of one of the lowest few hops, and others may end lower. In, Ga and Zn count as bonded to O within 2.65, 2.35 and 2.5 Å, and to H within 2.45, 2.2 and 2.25. A bond to O is broken or made if it passes that by 0.15 Å on both sides. Coordinates are in Å from the O, the vacant site, the H or the middle of two H.", "film's_making": "The film is modelled by 8 cubic, periodic and stoichiometric cells of 180 atoms, with no surface and no hydrogen of their own. A learned potential cooled each from a melt, at 10 K/ps from 1,900 to 700 K, at no pressure. r²SCAN relaxed the cells to zero pressure, though a cube keeps a shear stress of about 1 GPa, and aged them: it put a vacancy (neutral, and +2) or a proton at each O, or a hydride beside each metal atom, relaxed, undid that and relaxed again, and kept any form that was over 0.04 eV lower with no O–O or metal–metal bond. A wider search can still find lower ones. A sputtered or ALD film isn't made so, and its structure may differ.", "known_errors": "At 34 sites r²SCAN's search was repeated with twice the effort and another seed. Of their 60 forms, 49 kept their energy within 0.05 eV. Seven came out lower, by up to 0.4 eV (about 30% of r²SCAN's gap), and four higher, by up to 0.75. Forms in five compositions were relaxed again in cells eight times as large, in r²SCAN at the lower cutoff and with no new search. Some bare vacancies then gave their electrons to the band, and fell by 0.4 to 1.5 eV (30% of r²SCAN's gap or more), so the small cell can hold forms that a film wouldn't. They were all three neutral ones whose filled level lay within 0.3 eV of the conduction edge, three of 13 from there to 0.7, and seven of nine at +1 within 0.6, but none of 13 deeper forms. With electrons kept at the defect, 39 levels moved by 0.05 eV (root mean square; 4% of that gap), and 81 formation energies by 0.06, but 20 others, in which more than five atoms move over 0.5 Å, by 0.18 (15%). At the same structures, 16 r²SCAN levels differed in VASP by 0.04 eV, and 40 formation energies by 0.07 (root mean squares; 3 and 5% of the gap). From each method's conduction edge, 29 levels lay on average 0.57 eV higher in r²SCAN than in the RPA with G₀W₀'s edge, and 0.40 higher in HSE06 (19 and 14% of G₀W₀'s gap). DD-PBE0's and HISS's differed from the RPA's by 2 and 5% of it (root mean squares), though their gaps are 17% wider.", "lab_check": "We found no measured thermodynamic level or formation energy of this defect in an amorphous film, so those and their trends with composition are unchecked. HSE06's gap of amorphous InGaZnO₄ is 21% under measured ones, and DD-PBE0's and HISS's are 8 to 9% over.", "cell": {"atoms": "In48 Ga24 O108", "side_Å": 13.21, "film's_density_g/cm³": 6.44}, "site": "cell 7, site 164 (InGa2), an O that was chosen at random, apart from its cell's others", "that_O_in_the_perfect_film": {"its_metals_(and_how_many_O_each_has)": "Ga at 1.86 Å (5 O), Ga at 1.94 Å (5 O), In at 2.26 Å (7 O)", "Bader_charge_e": -1.3, "electron's_potential_energy_over_the_mean_at_O_eV": -0.07, "atoms_within_3.5_Å_xyz": "O 0.00 0.00 0.00; Ga 0.75 1.47 -0.84; Ga 0.95 -1.63 0.47; In -0.71 0.86 1.97; O 0.16 -1.49 2.19; In -1.44 -1.73 -1.69; O -0.73 2.68 0.52; O 0.74 -2.35 -1.39; O 2.11 0.47 -1.86; O 2.69 -1.04 0.58; O -2.73 0.41 1.16; O 1.04 1.84 2.41; O -0.13 2.29 -2.26; O -1.81 -2.76 0.18; O -0.57 -0.64 -3.22; O 2.03 2.80 -0.31"}, "cell's_gap_eV": {"r²SCAN": 1.38, "HSE06": 2.38, "DD-PBE0": 3.15, "HISS": 3.3, "HSE06, relaxed": 2.45}, "calculated_static_permittivity_in_the_correction": 14.8, "charges": [{"charge": "+2", "starting_structures": "31, of which 2 went to another place or bonding", "hydrogen_is": "one H on metal and a hydroxyl", "hydrogen": [{"nearest_O_Å": 2.61, "its_metals": "Ga at 1.59 Å (3 O)", "other_H_Å": 2.54, "Bader_charge_e": -0.45}, {"nearest_O_Å": 0.974, "next_O_Å": 2.08, "between_those_O_Å": 2.64, "nearest_O's_metals": "In at 2.17 Å (6 O), In at 2.20 Å (6 O), In at 2.27 Å (6 O)", "other_H_Å": 2.54, "Bader_charge_e": 0.59}], "from_the_chosen_site_Å": 1.49, "film's_change": {"furthest_move": "In by 0.44 Å", "bonds_broken": "1 In–O", "bonds_made": "2 In–O"}, "atoms_within_3.5_Å_xyz": "H -0.75 -0.44 -0.93; H 0.75 0.44 0.93; O 0.14 0.93 1.51; Ga -0.14 0.73 -1.80; In -1.86 0.13 1.22; O 1.65 -1.61 -0.23; O -0.88 -2.03 1.14; Ga 0.08 -2.52 -0.35; O 1.06 2.05 -1.14; O -1.72 1.95 -0.18; O 1.19 -0.28 -2.74; In 0.19 3.01 0.61; O 2.77 0.68 1.39; Ga 2.57 -1.04 -1.72", "H's_wavenumbers_cm⁻¹": [3600, 1764, 900, 849, 822, 634], "formation_energy_eV": {"r²SCAN": 2.62, "HSE06": 2.78, "DD-PBE0": 3.45, "HISS": 3.73, "HSE06, relaxed": 2.86}, "of_which_the_images'_correction_in_r²SCAN_eV": 0.34, "to_add_for_a_free_energy_eV": {"for its O, against 0.2 bar of O₂": {"100 °C": -0.39}, "for its H, against 0.05 bar of H₂": {"100 °C": 0.76}, "note": "Those two gases can't be in equilibrium together. In H₂, water sets a far lower potential for O, which wasn't calculated."}}, {"charge": "+1", "starting_structures": "2, of which 2 gave electrons to the conduction band", "no_form": "r²SCAN found none here, and the hybrids weren't tried."}, {"charge": "0", "starting_structures": "39", "hydrogen_is": "two H on metals", "hydrogen": [{"nearest_O_Å": 2.569, "its_metals": "Ga at 1.53 Å (3 O), In at 2.29 Å (6 O)", "other_H_Å": 1.997, "Bader_charge_e": -0.42}, {"nearest_O_Å": 2.415, "its_metals": "Ga at 1.77 Å (4 O), In at 1.88 Å (5 O)", "other_H_Å": 1.997, "Bader_charge_e": -0.45}], "from_the_chosen_site_Å": 0.15, "film's_change": {"furthest_move": "In by 0.25 Å"}, "H's_wavenumbers_cm⁻¹": [2015, 1381, 1078, 901, 774, 542], "formation_energy_eV": {"r²SCAN": 4.35, "HSE06": 4.14, "DD-PBE0": 4.14, "HISS": 4.25, "HSE06, relaxed": 4.15}, "a_lower_form_one_hop_away": {"hop": "H moves among the metals", "barrier_in_r²SCAN_eV": 0.89, "formation_energy_eV": {"r²SCAN": 4.21, "HSE06": 4.06, "DD-PBE0": 4.07, "HISS": 4.23, "HSE06, relaxed": 4.07}}, "to_add_for_a_free_energy_eV": {"for its O, against 0.2 bar of O₂": {"100 °C": -0.39}, "for its H, against 0.05 bar of H₂": {"100 °C": 0.65, "250 °C": 0.89}, "note": "Those two gases can't be in equilibrium together. In H₂, water sets a far lower potential for O, which wasn't calculated."}}], "level_(+2/0)_from_the_conduction_edge_eV": {"r²SCAN": 0.86, "HSE06": 0.68, "DD-PBE0": 0.34, "HISS": 0.26, "HSE06, relaxed": 0.65}, "that_level_with_the_lower_forms_one_hop_away_eV": {"r²SCAN": 0.79, "HSE06": 0.64, "DD-PBE0": 0.31, "HISS": 0.25, "HSE06, relaxed": 0.6}, "stable_charge_at_the_conduction_edge,_before_any_hop": {"r²SCAN": "+2", "HSE06": "+2", "DD-PBE0": "+2", "HISS": "+2", "HSE06, relaxed": "+2"}, "those_methods_agree_on_it": true, "formation_energy_of_this_site's_vacancy_with_no_H,_before_any_settling_elsewhere,_by_charge_eV": {"+2": {"r²SCAN": 2.63, "HSE06": 2.63, "DD-PBE0": 3.32, "HISS": 3.53, "HSE06, relaxed": 2.73}, "0": {"r²SCAN": 4.41, "HSE06": 4.25, "DD-PBE0": 4.3, "HISS": 4.77, "HSE06, relaxed": 4.24}}, "energy_of_filling_it_from_H₂,_for_each_H,_with_electrons_at_the_conduction_edge_eV": {"from charge 0 to 0": {"r²SCAN": -0.03, "HSE06": -0.05, "DD-PBE0": -0.08, "HISS": -0.26, "HSE06, relaxed": -0.05}, "from charge +2 to 0": {"r²SCAN": 0.86, "HSE06": 0.75, "DD-PBE0": 0.41, "HISS": 0.36, "HSE06, relaxed": 0.71}}, "note_on_the_runs": "A run of rough relaxations has up to four, with the time of all and the steps of the longest.", "run_times": ["rough r²SCAN relaxations of a search, in our DFT code, 22 runs (180 to 181 atoms): 95 to 610 s each on 8 vCPUs (AMD EPYC).", "relaxations with a learned potential, and not DFT, 2 runs (181 atoms): 8 to 10 s each on one shared H100.", "r²SCAN relaxation and single point, in our DFT code, 2 runs (181 atoms): 266 to 272 s each on 8 vCPUs (AMD EPYC).", "single points in HSE06, DD-PBE0, HISS, with the search for lower states, in our DFT code, 3 runs (180 to 181 atoms): 39 to 40 s each on one H200.", "HSE06 relaxation and single point, in our DFT code, 3 runs (180 to 181 atoms): 22 to 33 s each on one H200.", "r²SCAN force constants by finite differences, in our DFT code, 3 runs (180 to 181 atoms): 248 to 827 s each on 8 vCPUs (AMD EPYC).", "the molecule O₂ in each method, in our DFT code (2 atoms): 82 s on one H200.", "the molecule H₂ in each method, in our DFT code (2 atoms): 61 s on one H200.", "rough r²SCAN relaxations of a search, in our DFT code (180 atoms): 7 s on one H200.", "r²SCAN relaxation and single point, in our DFT code (180 atoms): 15 s on one H200.", "single points in r²SCAN, HSE06, DD-PBE0, HISS, with the search for lower states, in our DFT code (180 atoms): 129 s on one H200.", "single points in HSE06, with the search for lower states, in our DFT code (180 atoms): 40 s on one H200."]}